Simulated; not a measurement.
{"formula": "Ru2TiGa", "space_group": "Fm-3m", "property": "phonon-limited electrical resistivity", "method": {"name": "Harmonic phonons and their coupling to the electrons by linear response in r²SCAN, without spin–orbit coupling, and then the Boltzmann equation, whose result our own script scales to the converged plasma energy", "program": "dft", "known_error": "In our tests it gave 0.35 to 1.6 times the measured resistivities of 37 compounds, and typically 0.85 times."}, "notes": ["The mesh of phonons stands for a supercell 13 Å wide. The electrons' smearing of 0.4 eV, with which the phonons were calculated, can hide a weak charge-density wave. For the sums over the Fermi surface, the phonons and their coupling were interpolated onto a much denser mesh.", "The wire is a square one along an edge of the cubic cell, whose walls scatter every electron diffusely. Wires in other directions may differ: in our two tests on cubic metals, they gave up to 7% more in NiAl, and about twice as much in ReO₃.", "Spin fluctuations are left out, and if they are strong here they would add to the resistivity.", "In our tests on 20 superconductors, λ in r²SCAN was typically 1.5 times the value inferred from experiment."], "caution": "Some of these results are doubtful; see the notes after them.", "structure": {"cell": {"a": 6.06}, "sites": [["Ru", "8c", 0.25, 0.25, 0.25], ["Ti", "4a", 0, 0, 0], ["Ga", "4b", 0.5, 0.5, 0.5]], "relaxed_in": "r²SCAN", "starting_structure": "a calculated one from the Open Quantum Materials Database"}, "values": {"resistivity_300K_microohm_cm": 25, "resistivity_rise_300K_percent_per_K": 0.37, "resistivity_77K_microohm_cm": 3.2, "resistivity_of_8nm_wire_along_best_of_three_axes_300K_microohm_cm": 37, "current_weighted_mean_free_path_300K_nm": 4.1, "drude_lifetime_300K_fs": 9.1, "electronic_thermal_conductivity_by_wiedemann_franz_300K_W_per_m_K": 29, "plasma_energy_eV": 4.6, "root_mean_square_fermi_speed_1e6_m_per_s": 0.38, "states_of_both_spins_at_fermi_level_per_eV_per_atom": 0.78, "electron_phonon_coupling_lambda": 0.49, "transport_electron_phonon_coupling": 0.48, "phonon_energy_below_which_half_of_the_transport_coupling_lies_meV": 20, "phonon_energy_below_which_half_of_the_resistivity_at_77K_lies_meV": 18}, "ground_state": {"method": "r²SCAN", "program": "dft", "energy_above_hull_meV_per_atom": 0, "magnetic_order": "none"}, "notes_on_the_results": {"notes": ["In μΩ cm, the resistivity is 1207 times the transport coupling, λ_tr, over the square of the plasma energy in eV, times 0.94 for how fully 300 K excites the phonons, and times 1.00 for the rest: the current favours the states that scatter least, and the bands change within kT of the Fermi level. The rise with temperature and the value at 77 K are by Ziman's formula, which at 77 K lay 10 to 80% above the full Boltzmann equation in our tests.", "The mean free path isn't scaled to the converged plasma energy, and its convergence with the mesh for the Fermi surface wasn't checked. With an eighth of the points on the mesh for the Fermi surface, the resistivity comes out 1% lower, and the wire's differs by 1%. The full mesh's density of states is within 3% of the converged one. The phonons' own mesh wasn't refined. The phonons were calculated directly at none of the wavevectors that would double the primitive cell, so an instability there could be missed."]}, "run_times": {"this_property": ["r²SCAN single point (4 atoms, 6×6×6 k-mesh): 4 s on 4 vCPUs (Intel Xeon).", "r²SCAN relaxation, 2 runs (4 atoms): 6 s (9×9×9 k-mesh, 2 steps) and 8 s (16×16×16 k-mesh, 3 steps) on 4 vCPUs (Intel Xeon).", "r²SCAN DFPT electron–phonon coupling with its ground state, Boltzmann resistivity and Eliashberg equations (4 atoms, 9×9×9 k-mesh, 3×3×3 q-mesh, 24×24×24 fine k- and q-mesh): 4.3 min on 16 vCPUs (AMD EPYC).", "Together these used 70 vCPU-minutes."]}}